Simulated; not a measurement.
{"formula": "Ca4ScAg5", "space_group": "P4/mmm", "property": "plasma frequency and Fermi velocity", "method": {"name": "r²SCAN", "program": "The DFT code and BoltzTraP2 26.3.1", "known_error": "In our tests on 28 metals, its plasma frequencies missed the measured ones by 13% in the median and were mostly too high, most of all in the magnets Fe and FeSn, at 1.7 and 2.6 times the measured."}, "notes": ["BoltzTraP2 interpolated the bands from 1404 irreducible k-points. The sums over the Fermi surface are at 300 K, without spin–orbit coupling. The plasma frequency is Drude's, unscreened. All electrons are taken to have one mean free path λ, which isn't calculated. Correlations that make electrons heavier are left out."], "structure": {"cell": {"a": 3.6, "c": 18.425}, "sites": [["Ca", "2g", 0, 0, 0.1909], ["Ca", "2g", 0, 0, 0.3974], ["Sc", "1a", 0, 0, 0], ["Ag", "1d", 0.5, 0.5, 0.5], ["Ag", "2h", 0.5, 0.5, 0.0814], ["Ag", "2h", 0.5, 0.5, 0.2956]], "relaxed_in": "r²SCAN", "starting_structure": "a calculated one from the Alexandria database"}, "values": {"plasma_frequency_eV": 5.19, "rms_fermi_velocity_1e5_m_per_s": 5.61, "resistivity_times_mean_free_path_1e-16_ohm_m2": 11.3, "lowest_plasma_frequency_eV": 4.62, "highest_plasma_frequency_eV": 5.45, "resistivity_times_mean_free_path_along_best_axis_1e-16_ohm_m2": 10.6, "resistivity_times_mean_free_path_along_worst_axis_1e-16_ohm_m2": 13.3}, "ground_state": {"method": "r²SCAN", "program": "dft", "energy_above_hull_meV_per_atom": 33, "magnetic_order": "none"}, "notes_on_the_results": {"notes": ["The plasma frequency is 5.45 eV in the ab plane and 4.62 along c, with a root mean square of 5.19. On their own k-mesh, these sums have 0.78 states per eV and atom at the Fermi level.", "The resistivity times λ is 10.6 × 10⁻¹⁶ Ω m² in the ab plane and 13.3 along c, with a harmonic mean of 11.3."]}, "run_times": {"this_property": ["r²SCAN single point with band energies (10 atoms, 256 k-points, bands at 45 k-points): 27 s on 4 vCPUs (Intel Xeon).", "r²SCAN single point with band energies, 9 runs (10 atoms, 256 k-points): from 10 s (bands at 240 k-points) to 46 s (bands at 320 k-points) on 16 vCPUs, summing to 3.3 min.", "BoltzTraP2, band interpolation and Boltzmann transport, 5 runs (10 atoms, 10 bands): from 9 s (108 irreducible k-points) to 32 s (1,404 irreducible k-points) on 4 vCPUs (Intel Xeon), summing to 83 s.", "Together these used 60 vCPU-minutes."]}}